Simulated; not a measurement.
{"formula": "SrRhIrSn2", "space_group": "P4/nmm", "property": "optical response and colour of a metal", "method": {"name": "r²SCAN", "program": "dft", "known_error": "In our tests on 21 metals, its reflectance near 633 nm missed the measured one by 4 percentage points in the median, but by 19 to 28 in copper, TiN and AuAl₂, and in an earlier test by 38 in VN."}, "notes": ["The spectrum is that of independent particles, without local fields or spin–orbit coupling. The free electrons' damping isn't calculated, but taken as 0.1 eV. The transitions between bands are smeared by 0.1 eV, and their lifetimes, which would smooth peaks and dips, are left out.", "A reflectance is a flat surface's at normal incidence, and the colour is that of its mirror reflection in daylight. They and ε are means over polarisations. The film is free-standing and has that mean ε, and the sunlight is AM1.5G. The sphere is far smaller than the wavelength, and a value for a range is a mean over photon energy.", "The lowest plasmon is taken as the first energy at which ε₁ rises through zero with an ε₂ under 2, or under 5 if that zero is sharp. The strongest peak of energy loss can lie far higher. Over 8 eV ε₁ often grazes zero, so the plasmon can be many eV wide, and another zero could have counted. Its energy hasn't been tested against measurement."], "structure": {"origin_choice": 2, "cell": {"a": 4.502, "c": 10.92}, "sites": [["Sr", "2c", 0.25, 0.25, 0.2428], ["Rh", "2c", 0.25, 0.25, 0.6291], ["Ir", "2a", 0.75, 0.25, 0], ["Sn", "2b", 0.75, 0.25, 0.5], ["Sn", "2c", 0.25, 0.25, 0.8719]], "relaxed_in": "r²SCAN", "starting_structure": "a calculated one from the Open Quantum Materials Database"}, "values": {"unscreened_plasma_energy_of_free_electrons_eV": 3.77, "least_unscreened_plasma_energy_over_polarisations_eV": 2.34, "polarisation_of_plasmon_and_onset": "across c", "lowest_plasmon_eV": 12.4, "interband_onset_eV": null, "reflectance_percent": {"450 nm": 44, "550 nm": 52, "633 nm": 58, "650 nm": 60}, "permittivity_at_633_nm": {"ε1": -5.9, "ε2": 13}, "interband_ε2": {"0.5 eV": 82, "0.75 eV": 42, "1 eV": 38, "1.25 eV": 28, "1.5 eV": 22, "2 eV": 12, "3 eV": 8.2, "5 eV": 6.0}, "plasmonic_quality_−ε1/ε2_at_633_nm": 0.47, "colour_CIELAB": {"L*": 78, "a*": 1, "b*": 8, "C*": 8}, "sunlight_absorbed_by_an_opaque_piece_percent": 40, "daylight_through_a_10_nm_film_percent": 36, "width_of_hyperbolic_range_eV": 0.0, "absorption_of_a_small_sphere_in_water_um2_per_um3": {"400 to 700 nm": 26, "700 to 1350 nm": 5.4}, "mean_interband_ε2_from_800_to_2500_nm": 39}, "ground_state": {"method": "r²SCAN", "program": "dft", "energy_above_hull_meV_per_atom": 30, "magnetic_order": "none"}, "notes_on_the_results": {"notes": ["The free electrons' plasma energy is 3.77 eV (4.3 across c and 2.3 along c). The plasmon is given for light polarised across c, where the crystal conducts best. That polarisation's ε₁ first rises through zero at 3.92 eV, but with an ε₂ of 5.5 that is too damped to count as a plasmon. The lowest zero that is sharp, or has little loss, is the plasmon at 12.40 eV.", "Up to 8 eV, the mean ε₂ of the transitions between bands has a local peak of 6.9 at 5.7 eV. For light polarised across c, the ε₂ of the transitions between bands is already over 1 at 0.3 eV, the lowest energy that is looked at, so no onset is given. A clear window, in which it stays under 1 just above the plasmon, is looked for only where the plasmon lies under 5 eV.", "Between 0.5 and 5 eV, a small sphere of it in water absorbs with its most prominent peak at 3.64 eV, where its cross-section for each volume is 53 μm² per μm³ and ε is −1.2 + 6.1i for the polarisation that absorbs most. The sphere's plasmon needs ε₁ near −3.5 and a small ε₂.", "From 3.12 eV to 3.92 eV, ε₁ is negative for one polarisation and positive for another, and that is the widest of several such stretches. But to count as hyperbolic it has to be larger in size than ε₂ in both, and no such range is 0.05 eV wide. Within that stretch it comes nearest at 3.69 eV, where ε is −0.93 + 6.0i across c and 0.73 + 4.4i along c.", "The remaining notes are on the crystal's structure and ground state.", "The crystal lies 30 meV per atom above another structure of this formula, one from OQMD in space group P4/nmm too but with its atoms arranged differently."]}, "run_times": {"this_property": ["r²SCAN single point with independent-particle optics (10 atoms, 256 k-points, 128-point k-mesh for the optics, 169 bands, k·p interpolation between the k-points): 62 s on 4 vCPUs (AMD EPYC)."]}}